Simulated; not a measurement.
{"formula": "Ac2RuO6", "space_group": "P2_1/c", "property": "refractive index and optical absorption", "method": {"name": "r²SCAN by independent particles, moved to HSE06's gap, without excitons, local fields, phonons or spin–orbit coupling", "program": "dft", "known_error": "Our tests don't cover a spectrum that fails its checks."}, "notes": ["Optical spectrum by independent particles, in the DFT code with r²SCAN, without excitons, local fields, phonons or spin–orbit coupling. Every transition is moved up by 1.07 eV, which makes the least direct gap 1.18 eV, as in HSE06. That is also its band gap.", "The remaining notes are on the crystal's structure and ground state.", "The magnetic orders were compared without spin–orbit coupling, which is strong on Ru, and can change which is lowest.", "r²SCAN can choose the wrong magnetic order, or give one to a crystal that really has none."], "caution": "Some of these results are doubtful; see the notes after them.", "values": {"refractive_index_at_589_nm": null, "onset_of_direct_absorption_at_1_per_μm_eV": null}, "structure": {"cell": {"a": 5.6, "b": 6.523, "c": 9.129, "beta": 122.42}, "sites": [["Ac", "4e", 0.2834, 0.0939, 0.746], ["Ru", "2a", 0, 0, 0], ["O", "4e", 0.1257, 0.0418, 0.2355], ["O", "4e", 0.1881, 0.7392, 0.0568], ["O", "4e", 0.3393, 0.1436, 0.0452]], "relaxed_in": "r²SCAN", "starting_structure": "a calculated one from the Alexandria database"}, "ground_state": {"method": "r²SCAN", "program": "dft", "energy_above_hull_meV_per_atom": 17, "magnetic_order": "ferromagnetic", "kind_of_order_is_decided_in_this_method": false}, "notes_on_the_results": {"notes": ["The unshifted direct gap is under 0.15 eV. The dipoles grow as one over that gap, and a shift doesn't shrink them, so the absorption near the edge can be far too high. So none of the figures in these notes is given as a value.", "The transition across r²SCAN's least direct gap, at Γ, is forbidden or nearly so: its Kane energy 2|p|²/m is under 0.01 eV. No transition at that point up to 3.0 eV higher has a mean Kane energy of 1 eV.", "Averaged over polarisations, absorption reaches 1 per μm (10⁴ cm⁻¹) at 1.21 eV, which is 0.03 eV above the band gap of 1.18 eV, and 10 per μm at 1.31 eV. At 589 nm (2.10 eV) it is 0.06 per μm.", "Some polarisation reaches 1 per μm at 1.21 eV, and at 1.29 eV all of them do, a spread of 0.09 eV. The first polarisation lies along b and the last at 23° from c, 90° apart.", "Up to 8 eV, the mean ε₂, smoothed by 0.1 eV, has peaks of 13 at 1.5 eV, 6.3 at 3.5 eV and 4.6 at 7.2 eV.", "With the ions held, the mean permittivity is 7.73 in the static limit, for a long-wave index of 2.78 and a birefringence of 0.446. At 589 nm the mean refractive index is 2.33 (2.09 nearly perpendicular to the bc plane, 2.38 along b and 2.49 at 3° from c), with a birefringence of 0.396. That photon's energy lies above the direct gap, so the index there is the real part of a complex one, and can change fast with the wavelength. The mean index rises by 0.8625 from 656 to 486 nm, for an Abbe number of 1.6, which doesn't count, since the crystal absorbs at or near those wavelengths.", "Sunlight (AM1.5G) offers 40.9 mA/cm² above the band gap of 1.18 eV, of which a film 500 nm thick on a mirror, with no reflection at its front, absorbs 33.7. With only the radiative loss of a perfect absorber with that gap, the film's efficiency would be 27.4%.", "The shift exceeds the gap that it corrects, so the strength of the absorption near the edge is uncertain. In a magnet one shift for all transitions is crude, and those within an ion's own shell, which colour many such crystals, are missing.", "HSE06 can hold up moments and open a false gap in a compound of a 4d or 5d metal that is really a metal, as many ruthenates and molybdates are.", "The remaining notes are on the crystal's structure and ground state.", "The magnetic order is undecided, since the lowest states are too close to rank with confidence.", "The gap depends on the order: in r²SCAN and on the same k-points, another state, with opposed spins and no net moment, has a gap of 0.20 eV.", "Without a U, the gap in r²SCAN of a compound with moments on an open d shell can be several times too narrow."]}, "run_times": {"this_property": ["HSE06 single point with band energies (18 atoms, 36 k-points, bands at 9 k-points, spin-polarised): 89 s on 32 vCPUs (AMD EPYC).", "r²SCAN single point with independent-particle optics, 2 runs (18 atoms, 384 k-points, spin-polarised): 3.5 min (1 k-point for the optics, 80 empty bands) and 23 min (117 empty bands, k·p interpolation between the k-points) on 16 vCPUs.", "Together these used 7.9 vCPU-hours."]}}